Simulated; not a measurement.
{"formula": "TiGeO4", "space_group": "P2_1/c", "property": "point defect", "of": {"defect": "N on O's site", "site": ["O", "4e", 0.3534, 0.7023, 0.6571]}, "method": {"name": "r²SCAN supercell at one k-point, searched from several starting structures in PBEsol, corrected for its size, and set against HSE06's band edges", "program": "VASP 6.6.1, with our DFT code for the band edges and the permittivity, and pydefect 0.10.1 for the correction", "known_error": "Twenty-four acceptors' levels were 0.26 eV from measured ones on average, and mostly too deep; formation energies were 0.5 eV off for Schottky and Frenkel pairs, nearly all in halides, and a like calculation of neutral oxygen vacancies was 0.8 eV off."}, "notes": ["N₂ and O₂ are taken as no richer than at 1000 K and 1 bar, and all else is at 0 K.", "The remaining notes are on the crystal's structure and ground state.", "The gap in r²SCAN is typically 20 to 30% too narrow, by our tests."], "caution": "Some of these results are doubtful; see the notes after them.", "values": {"host_band_gap_eV": 3.22, "stable_charges": [1, 0, -1], "transition_levels": [{"charges": "+1/0", "above_valence_band_eV": 0.21, "below_conduction_band_eV": 3.01}, {"charges": "0/-1", "above_valence_band_eV": 1.73, "below_conduction_band_eV": 1.49}], "formation_energy_with_fermi_level_at_valence_band_top_eV": {"+1": 2.52, "0": 2.73, "-1": 4.46}, "formation_energy_with_fermi_level_in_mid_gap_eV": 2.73, "growth_for_these_energies": {"favours_the_defect": "most", "chemical_potentials_from_elements_at_0_K_eV": {"N": -1.03, "O": -2.73}, "in_equilibrium_with": ["the phases into which the crystal would decompose, in its place", "elemental Ge", "N₂ gas at 1000 K and 1 bar", "solid GeO₂ from the Materials Project"]}, "unpaired_electrons": {"+1": 0, "0": 1, "-1": 0}, "capture_of_a_carrier": {"charge_before": -1, "captures": "hole", "zero_phonon_line_eV": 1.73, "relaxation_energy_eV": 1.07, "mean_phonon_energy_meV": 58, "huang_rhys_factor": 18.4, "classical_barrier_to_nonradiative_capture_eV": 0.1, "emission_peak_if_radiative_eV": 0.67, "emission_width_at_300_K_eV": 0.65}}, "structure": {"cell": {"a": 5.373, "b": 4.492, "c": 5.347, "beta": 113.47}, "sites": [["Ti", "2a", 0, 0, 0], ["Ge", "2d", 0.5, 0, 0.5], ["O", "4e", 0.1603, 0.1864, 0.3554], ["O", "4e", 0.3534, 0.7023, 0.6571]], "relaxed_in": "r²SCAN", "starting_structure": "a calculated one from the Alexandria database"}, "ground_state": {"method": "r²SCAN", "program": "our DFT code", "energy_above_hull_meV_per_atom": 46, "magnetic_order": "none"}, "notes_on_the_results": {"notes": ["Charges from +1 to −1 were calculated, in a supercell of 96 atoms whose images lie 10.7 Å apart. There, at one mean-value k-point, away from Γ, VASP relaxed ten defect structures with PBEsol, and then, with r²SCAN, the best at each charge that the defect held. A relaxation stops, often at its first step in the second functional, once it is predicted to gain under 4 meV more in the first or 8 meV in the second, and that gain is counted. One that runs out of steps may have up to 50 meV left. The size correction (after Kumagai and Oba) uses a static permittivity of 33 to 188 by axis. Of two sites it is on the one that is lowest at a charge of −1, by 0.08 eV in PBEsol. Its other charges were started only there, and on another site its levels may differ.", "Aligned by the mean electrostatic potential, HSE06's valence-band top lies 0.76 eV below r²SCAN's, and its conduction-band bottom 0.53 eV above r²SCAN's, whose gap is 1.93 eV with the supercell's settings. Unless it is said below, a deep level stays put while those edges move, so its depth changes by that edge's shift.", "At a charge of −1, it has 1 Ti at 1.85 Å and 2 Ge at 1.88 Å, where O had 2 Ge at 1.91 Å and 1 Ti at 1.97 Å. At a charge of 0, with one unpaired electron and 73% of the atoms' spin on one N, it has 2 Ge at 1.93 Å and 1 Ti at 2.09 Å, where O had 2 Ge at 1.91 Å and 1 Ti at 1.97 Å. At a charge of +1, it has 2 Ge at 1.94 Å and 1 Ti at 2.08 Å, where O had 2 Ge at 1.91 Å and 1 Ti at 1.97 Å.", "These energies put the crystal 46 meV per atom above its competing phases of other formulas, so it is taken as level with them, which narrows the chemical potentials' range or fixes them.", "At a charge of −1 the defect can capture a hole from the valence-band top, which frees 1.73 eV. The atoms then move, by 2.4 amu^½ Å in mass-weighted distance, and give 1.07 eV to phonons, so the emission peaks at 0.67 eV. Of that relaxation, 0.32 eV is the correction for the cell's size, mostly for the ions' polarisation beyond it. The motion and its forces are only those within the cell. By the forces that set off that motion, the phonons' mean energy is 58 meV, and so the Huang–Rhys factor is 18. That makes the band 0.59 eV wide at half its height in the cold, and 0.65 eV at 300 K. The two states' parabolas cross 0.10 eV up, which is the classical barrier to capture without light. Any error in HSE06's gap passes into these energies. Stiff modes rule the phonons' mean energy, so the Huang–Rhys factor is a lower bound. In our tests in GaN, this method's emission peaks were 0.15 to 0.9 eV too low.", "The level (+1/0) lies inside r²SCAN's own valence band, and would leave the gap if it moved with that edge to HSE06's. Only the nearest neighbours are listed, so longer bonds may be left out. In such a compound of Ti, HSE06's gap may be too wide as well as too narrow, and the levels' depths err with it. The edges' error also passes into the formation energies of charged states, and of those with a shallow or localised carrier."]}, "run_times": {"this_property": ["Our DFT code, r²SCAN single point (12 atoms, 72 k-points): 7 s on 4 vCPUs (Intel Xeon).", "Our DFT code, HSE06 single point with band energies (12 atoms, 90 k-points, bands at 1 k-point): 43 s on 16 vCPUs (Intel Xeon).", "Our DFT code, r²SCAN single point with band energies (12 atoms, 160 k-points, bands at 4 k-points): 13 s on 4 vCPUs (Intel Xeon).", "Our DFT code, r²SCAN DFPT Γ-point phonons, permittivity and Born charges with their ground state (12 atoms, 120 k-points, further k-points of its own for the field's response): 38 s on 16 vCPUs (AMD EPYC).", "Our DFT code, r²SCAN DFPT Γ-point phonons with their ground state (12 atoms, 480 k-points): 62 s on 16 vCPUs (AMD EPYC).", "pydefect, finite-size charge corrections, 10 runs: 2 to 3 s each on 4 vCPUs, summing to 21 s.", "Its runs, timed or not, include those on the perfect crystal, and any on an element, but not those behind its hull of competing phases."]}}